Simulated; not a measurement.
{"formula": "KFe(CO)3(CN)3", "space_group": "R-3", "property": "refractive index and optical absorption", "method": {"name": "r²SCAN+rVV10 by independent particles, moved to HSE06's gap, without excitons, local fields, phonons or spin–orbit coupling", "program": "dft"}, "notes": ["Local fields would lower the index and the absorption most for light polarised perpendicular to its layers. In our tests on four layered semiconductors, that index less the one within the layers was 0.2 to 0.6 too high, so a large birefringence may be half the real one, and a small one many times too small or of the wrong sign.", "The onsets share the error of HSE06's gap. In our tests on eight compounds of Cr, Fe, Co or Ni without moments, HSE06's gap was always wider than the measured one, by 0.5 to 2.3 eV, about as much as it lay above plain r²SCAN's.", "Coordinates of k are in the reciprocal axes of the conventional cell.", "The remaining notes are on the crystal's structure and ground state.", "The gap in r²SCAN+rVV10 is typically 20 to 30% too narrow, by our tests."], "caution": "Some of these results are doubtful; see the notes after them.", "values": {"refractive_index_at_long_wavelengths": 1.65, "electronic_permittivity": 2.73, "refractive_index_at_589_nm": 1.68, "refractive_index_at_589_nm_by_polarisation": {"across c": 1.69, "along c": 1.65}, "birefringence_at_long_wavelengths": 0.038, "birefringence_at_589_nm": 0.042, "abbe_number": 35, "onset_of_direct_absorption_at_1_per_μm_eV": 5.91, "onset_above_band_gap_eV": 0.0, "onset_of_direct_absorption_at_10_per_μm_eV": 6.0, "direct_absorption_at_589_nm_per_μm": 0, "efficiency_of_an_ideal_solar_cell_0.5_μm_thick_by_direct_absorption_percent": 0.0}, "structure": {"cell": {"a": 6.718, "c": 36.778}, "sites": [["K", "6c", 0, 0, 0.1674], ["Fe", "6c", 0, 0, 0.4011], ["C", "18f", 0.0044, 0.2278, 0.5671], ["C", "18f", 0.0118, 0.2384, 0.3768], ["O", "18f", 0.0229, 0.3957, 0.3633], ["N", "18f", 0.0043, 0.3647, 0.5479]], "relaxed_in": "r²SCAN+rVV10", "starting_structure": "a measured one from the Crystallography Open Database"}, "ground_state": {"method": "r²SCAN+rVV10", "program": "dft", "energy_above_hull_meV_per_atom": 385, "magnetic_order": "none"}, "notes_on_the_results": {"notes": ["The shift to HSE06's gap, of 1.18 eV, is probably set by d or f levels. It would then be false for the other transitions, and this spectrum far from the real one.", "Every transition is moved up by 1.18 eV, which makes the least direct gap 5.91 eV, as in HSE06. That is also its band gap.", "The transition across r²SCAN+rVV10's least direct gap, at the zone-boundary point k = (0, 0.5, 1), is weak: its Kane energy 2|p|²/m is 0.14 eV, as a mean over polarisations (0.03 across c and 0.36 along c). The first transition at that point whose mean Kane energy is 1 eV or more lies 0.84 eV higher. But absorption is strong just above that gap, so the transition across the least direct gap doesn't describe the edge.", "Up to 13 eV, the mean ε₂, smoothed by 0.1 eV, has 7 peaks, of which the lowest in energy and the most prominent are 5.4 at 6.8 eV, 4.3 at 8.7 eV, 4.9 at 10.9 eV and 2.8 at 11.7 eV.", "If this gap lies between the filled and the empty d levels of Fe, HSE06 may overstate it, since in pyrite it sets such levels over 1 eV farther apart than GW does (Zhang and Jiang, 2021, Front. Chem. 9, 747972). The onsets would then be too high, and the index too low.", "The remaining notes are on the crystal's structure and ground state.", "Its volume ends 7% smaller than in the measured structure from which it began. The calculation leaves out thermal and zero-point expansion."], "on_the_method": {"known_error": "In our test on pyrite, in which so large a shift was set by d levels, this method put the edge of absorption over 1 eV too high."}}, "run_times": {"this_property": ["HSE06 single point with band energies (28 atoms, 16 k-points, bands at 2 k-points): 20 s on 16 vCPUs (AMD EPYC).", "r²SCAN+rVV10 single point with independent-particle optics (28 atoms, 49 k-points, 188 bands, k·p interpolation between the k-points): 18 s on 16 vCPUs (AMD EPYC).", "r²SCAN+rVV10 single point with independent-particle optics (28 atoms, 49 k-points, 1 k-point for the optics, 69 empty bands): 24 s on 16 vCPUs (AMD EPYC).", "Together these used 17 vCPU-minutes."]}}